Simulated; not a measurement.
{"formula": "ZnGe2F6", "space_group": "C2/c", "property": "elastic stiffness", "method": {"name": "r²SCAN, from the stresses under small strains with the atoms relaxed, at 0 K", "program": "dft", "known_error": "In our tests of r²SCAN on semiconductors and insulators without moments, the bulk modulus was typically 6% from the measured one (167 crystals), and the shear modulus 4%, mostly too high (57)."}, "notes": ["The remaining notes are on the crystal's structure and ground state.", "The gap of a halide in r²SCAN is typically 25 to 35% too narrow, by our tests."], "caution": "Some of these results are doubtful; see the notes after them.", "values": {"bulk_modulus_GPa": null, "shear_modulus_GPa": null, "young_modulus_GPa": null, "poisson_ratio": null, "elastically_stable": null, "elastic_constants_GPa": null, "density_g_per_cm3": 4.04}, "structure": {"cell": {"a": 9.24, "b": 11.02, "c": 5.406, "beta": 104.39}, "sites": [["Zn", "4e", 0, 0.07, 0.25], ["Ge", "8f", 0.1536, 0.3712, 0.145], ["F", "8f", 0.1011, 0.3731, 0.4565], ["F", "8f", 0.1196, 0.0631, 0.6118], ["F", "8f", 0.139, 0.2014, 0.1584]], "relaxed_in": "r²SCAN", "starting_structure": "a calculated one from the Alexandria database"}, "ground_state": {"method": "r²SCAN", "program": "dft", "energy_above_hull_meV_per_atom": 111, "magnetic_order": "none"}, "notes_on_the_results": {"notes": ["A strain of about 1% moves atoms by up to 0.54 Å, and that cell ends about 6 meV per atom below the relaxed crystal. So the crystal is unstable, or only a small barrier keeps it from a lower structure, and there are no reliable elastic constants. Atoms of the site F1, counting that element's sites in the structure's order, move furthest, one of them roughly along [111], under the strain ε₂ = +1%, ε₄ = −1.5% (x along a and y in the plane of a and b).", "A linear fit to the stresses all the same gives, in GPa, C₁₁ = 58.7, C₁₂ = 6.6, C₁₃ = 9.8, C₂₂ = 37.9, C₂₃ = 14.7, C₃₃ = 21.8, C₄₄ = −88.3, C₅₅ = 12.4, C₆₆ = −135, C₁₅ = 4.5, C₂₅ = 4.5, C₃₅ = −0.7, C₄₆ = −113 (atoms relaxed under strains of about 1%, x along a and y in the plane of a and b). By those the crystal would be mechanically unstable, but such a fit can't show that it is. These numbers may be far off, and don't count as results.", "That fit includes the lower structure's stress, so its numbers aren't this crystal's."]}, "run_times": {"this_property": ["r²SCAN relaxation in a fixed cell for the elastic constants, 8 runs (18 atoms, 80 k-points): from 16 s (6 steps) to 72 s (12 steps) on 16 vCPUs, summing to 4.3 min."]}}